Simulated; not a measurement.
{"formula": "C16H20N2O8", "space_group": "P-1", "property": "orbital make-up of the electronic states", "method": {"name": "r²SCAN+rVV10, with Löwdin's projections of the states", "program": "our DFT code", "known_error": "In our tests on 61 crystals, our DFT code and VASP agreed within 0.05 eV on a centre and 1 point on a share nine times in ten, but another choice of orbitals often changes a share by 10 to 60% of itself, and typically moves a centre by 0.1 eV, or by 0.3 for an early metal's d and 0.7 for a metal's p."}, "notes": ["Our DFT code projects the states on free atoms' orbitals, made orthogonal by Löwdin's method, and our own script averages over energy, so counts and shares are approximate.", "A shell's centre is the mean energy of the middle 80% of its filled states, over all its element's atoms, and its marks are the means around their 10% and 90% points. Its count includes its share of the bonds, so a formally empty shell has one too.", "Energies are from the valence-band top, and states are counted down to −12 eV. A shell may have gaps between its marks, so its centre is a mean and needn't be a level. Weight in a distant band can pull a mark far out, and the centre too.", "The shares of the highest filled and the lowest empty state are means over any states that are degenerate with them. Those within 0.3 eV can differ, since a flatter band nearby can outweigh that state.", "The rest of the states lies in shells that aren't named, such as most elements' outer s, or in no orbital, as between the atoms.", "The remaining notes are on the crystal's structure and ground state.", "In a crystal of molecules, the gap in r²SCAN+rVV10 was typically 35 to 45% narrower than by G₀W₀ in our tests."], "caution": "Some of these results are doubtful; see the notes after them.", "structure": {"cell": {"a": 4.736, "b": 8.569, "c": 10.348, "alpha": 103.1, "beta": 101, "gamma": 102.34}, "sites": [["C", "2i", 0.0036, 0.1938, 0.3453], ["C", "2i", 0.0474, 0.9765, 0.6662], ["C", "2i", 0.206, 0.7486, 0.7331], ["C", "2i", 0.2801, 0.3021, 0.436], ["C", "2i", 0.3056, 0.0888, 0.7541], ["C", "2i", 0.3778, 0.353, 0.1015], ["C", "2i", 0.4633, 0.861, 0.8207], ["C", "2i", 0.4829, 0.9686, 0.1695], ["H", "2i", 0.1157, 0.9776, 0.3922], ["H", "2i", 0.1031, 0.9081, 0.0397], ["H", "2i", 0.1736, 0.5916, 0.3735], ["H", "2i", 0.1644, 0.6177, 0.7258], ["H", "2i", 0.1877, 0.287, 0.7311], ["H", "2i", 0.1881, 0.3642, 0.0301], ["H", "2i", 0.2643, 0.6855, 0.2694], ["H", "2i", 0.3966, 0.4274, 0.2048], ["H", "2i", 0.4305, 0.2426, 0.4882], ["H", "2i", 0.418, 0.608, 0.9306], ["O", "2i", 0.1098, 0.664, 0.3181], ["O", "2i", 0.2341, 0.8548, 0.087], ["O", "2i", 0.3207, 0.1802, 0.0969], ["O", "2i", 0.3696, 0.2552, 0.7715], ["N", "2i", 0.3597, 0.4618, 0.4562]], "relaxed_in": "r²SCAN+rVV10", "starting_structure": "a measured one from the Crystallography Open Database"}, "values": {"filled_shells": {"C 2p": {"electrons_per_atom": 2.6, "centre_eV": -5.7, "lower_mark_eV": -9.8, "upper_mark_eV": -1.4}, "H 1s": {"electrons_per_atom": 0.5, "centre_eV": -6.73, "lower_mark_eV": -10.2, "upper_mark_eV": -3.6}, "O 2p": {"electrons_per_atom": 4.6, "centre_eV": -5.34, "lower_mark_eV": -9.3, "upper_mark_eV": -2.1}, "N 2p": {"electrons_per_atom": 3.3, "centre_eV": -4.64, "lower_mark_eV": -9.1, "upper_mark_eV": -1.1}}, "shares_within_0.3_eV_of_the_valence_band_top_percent": {"C 2p": 58, "O 2p": 26, "N 2p": 13, "H 1s": 1, "the rest": 2}, "shares_within_0.3_eV_of_the_conduction_band_bottom_percent": {"C 2p": 79, "N 2p": 13, "O 2p": 5, "the rest": 2}, "shares_of_the_highest_filled_state_percent": {"C 2p": 59, "O 2p": 26, "N 2p": 12, "H 1s": 1, "the rest": 2}, "shares_of_the_lowest_empty_state_percent": {"C 2p": 77, "N 2p": 13, "O 2p": 7, "the rest": 2}}, "ground_state": {"method": "r²SCAN+rVV10", "program": "our DFT code", "energy_above_hull_meV_per_atom": 235, "magnetic_order": "none"}, "notes_on_the_results": {"notes": ["What a shell has below the lowest energy that is counted, as in the 2s bands of N, O and F, is left out, so its count can be short. That limit may run through a band here, so the marks and centres of H 1s may depend on it.", "The remaining notes are on the crystal's structure and ground state.", "Its volume ends 6% smaller than in the measured structure from which it began. The calculation leaves out thermal and zero-point expansion."]}, "run_times": {"this_property": ["Our DFT code, r²SCAN+rVV10 single point with density of states (46 atoms, 54 k-points, 546-point k-mesh for the density of states): 71 s on 16 vCPUs (AMD EPYC)."]}}